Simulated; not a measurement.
{"formula": "Mn2VS6", "space_group": "C2/m", "property": "relaxed structure and formation energy", "method": {"name": "r²SCAN+rVV10", "program": "dft", "known_error": "On layered crystals in our tests, it missed measured formation enthalpies by 0.08 eV per atom and volumes by 1.9% on average. Its competing phases and elements may have used any of our builds. Put on one zero, their energies agreed within 0.13 meV per atom in nine of ten, but about one magnetic run in fifty ended in another state."}, "notes": ["A learned potential took the relaxation's first steps, and DFT finished it. No distortion of lower symmetry was looked for, except any that an order of spins or orbitals brings, so the crystal may be unstable against one.", "The hull is built from a list of measured and predicted phases of these elements, in the same method. Most of those were relaxed by a learned potential and then loosely by DFT, which in a few left the potential's cell as it was.", "In our tests the cohesive energies of 22 transition metals missed by 0.4 eV per atom on average, and a compound carries its elements' errors in proportion.", "The states at the Fermi level are averaged over about 0.1 eV.", "A label such as S1 counts that element's sites, in the structure's order.", "The formation energy is relative to antiferromagnetic δ-Mn (lower in r²SCAN+rVV10 than its usual form), bcc V and orthorhombic S₈.", "Our list of phases has no other structure of this formula, so none was compared.", "Without a U, r²SCAN+rVV10 can turn an insulating sulfide or selenide with moments into a metal, as r²SCAN did GaV₄S₈ in our tests, though most such metals had no gap in HSE06 either.", "r²SCAN+rVV10 can give a metal moments that are too large, or that the real one lacks, and can choose the wrong order."], "caution": "Some of these results are doubtful; see the notes after them.", "values": {"formation_energy_eV_per_atom": -0.852, "energy_above_hull_meV_per_atom": 35, "cohesive_energy_eV_per_atom": 4.22, "band_gap_eV": 0.0, "states_at_fermi_level_per_eV_per_atom": 0.43, "unenhanced_sommerfeld_coefficient_mJ_per_K2_per_mol_of_atoms": 1.02, "density_g_per_cm3": 3.59, "volume_Å3_per_atom": 18.18, "magnetic_order": "antiferromagnetic", "kind_of_order_is_decided_in_this_method": false, "net_moment_μB_per_formula_unit": 0.0, "dimensions_of_bonding": 2, "is_polar": false, "nearest_neighbours_Å": {"Mn–S": 2.32, "V–S": 2.37}, "neighbours": {"Mn": "6 S (5 at 2.32 and 1 at 2.34 Å) [MnS₆ octahedron, angles 88 to 94°]", "V": "6 S (4 at 2.37 and 2 at 2.38 Å) [VS₆ octahedron]", "S1": "2 Mn at 2.32 Å and 1 V at 2.38 Å", "S2": "3 Mn (2 at 2.32 and 1 at 2.34 Å)", "S3": "1 Mn at 2.32 Å and 2 V at 2.37 Å"}, "shortest_distances_of_other_pairs_Å": {"Mn–V": 3.23, "Mn–Mn": 3.28, "V–V": 3.28}, "lowest_mixture_of_other_formulas": [{"formula": "MnS2", "space_group": "P-3m1", "share_of_atoms": 0.667, "formation_energy_eV_per_atom": -0.8, "structure_is_by_analogy": true}, {"formula": "V5S8", "space_group": "C2/m", "share_of_atoms": 0.241, "formation_energy_eV_per_atom": -1.218, "structure_is_from": "the Materials Project"}, {"formula": "VS4", "space_group": "C2/c", "share_of_atoms": 0.093, "formation_energy_eV_per_atom": -0.661, "structure_is_from": "the Materials Project"}], "energy_above_that_mixture_meV_per_atom": 35}, "structure": {"cell": {"a": 15.061, "b": 3.283, "c": 6.98, "beta": 108.53}, "sites": [["Mn", "4i", 0.3358, 0, 0.6735], ["V", "2a", 0, 0, 0], ["S", "4i", 0.1663, 0, 0.0937], ["S", "4i", 0.1721, 0, 0.567], ["S", "4i", 0.4976, 0, 0.7542]], "relaxed_in": "r²SCAN+rVV10", "before_relaxation": {"source": "a calculated one from the Alexandria database", "space_group": "C2/m", "cell": {"a": 15.98, "b": 3.241, "c": 7.455, "beta": 115.24}, "sites": [["Mn", "4i", 0.3398, 0, 0.682], ["V", "2a", 0, 0, 0], ["S", "4i", 0.1617, 0, 0.0994], ["S", "4i", 0.1776, 0, 0.5544], ["S", "4i", 0.4948, 0, 0.7633]]}}, "notes_on_the_results": {"notes": ["Through its 6 S, Mn shares edges with 4 Mn and 2 V. Through its 6 S, V shares edges with 4 Mn and 2 V.", "The strongest bonds, judged by their lengths, form layers, and the shortest contact between those is S–S at 3.57 Å.", "The magnetic order is undecided, since the lowest states are too close to rank with confidence."]}, "run_times": {"relaxation_and_ground_state": ["The learned potential PET-OMat, first guess at the structure, which DFT may not use (9 atoms): 8 s on 4 vCPUs (AMD EPYC).", "r²SCAN+rVV10 single point (9 atoms, 60 k-points, spin-polarised): 4.5 min on 4 vCPUs (AMD EPYC).", "r²SCAN+rVV10 single point, 2 runs (spin-polarised, light settings): 22 s (18 atoms, 144 k-points) and 93 s (9 atoms, 288 k-points) on 16 vCPUs (AMD EPYC).", "r²SCAN+rVV10 relaxation, 11 runs (spin-polarised): from 16 s (9 atoms, 288 k-points, 5 steps) to 52 s (18 atoms, 324 k-points, 4 steps) on 16 vCPUs (AMD EPYC), summing to 5.4 min.", "r²SCAN+rVV10 single point, 19 runs (light settings): from 7 s (9 atoms, 288 k-points) to 28 s (18 atoms, 144 k-points, spin-polarised) on 16 vCPUs (AMD EPYC), summing to 4.5 min.", "r²SCAN+rVV10 single point with band energies (18 atoms, 324 k-points, bands at 180 k-points, spin-polarised): 75 s on 16 vCPUs (AMD EPYC).", "Together these used 3.8 vCPU-hours."]}}